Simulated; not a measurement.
{"formula": "Bi5Nb3O15", "space_group": "Pnc2", "property": "effective masses", "method": {"name": "r²SCAN+rVV10 without spin–orbit coupling or phonons, as the bare bands' conductivity masses, averaged over each edge's carriers at 300 K", "program": "The DFT code and BoltzTraP2 26.3.1", "known_error": "We have no test on bands as narrow as its holes', whose masses depend strongly on the functional, and whose real carriers often hop as small polarons, while in our tests the electrons' masses of 12 semiconductors were 8% off HSE06's."}, "notes": ["The layers lie in the bc plane.", "A carrier's mass is the harmonic mean over directions.", "The distance to the next band is the least at one k-point, among the states within 0.1 eV of the edge.", "Spin–orbit coupling on its heavy atoms can change the masses markedly.", "Values are capped at 50 mₑ. A heavier mass is only rough, and the interpolation's noise can make it far too light.", "The remaining notes are on the crystal's structure and ground state.", "A crystal with this formula and space group has been made, but this one began from another, predicted structure, and needn't have the same arrangement of atoms.", "The gap in r²SCAN+rVV10 is typically 20 to 30% too narrow, by our tests."], "structure": {"cell": {"a": 21.429, "b": 5.459, "c": 5.53}, "sites": [["Bi", "2a", 0, 0, 0], ["Bi", "4c", 0.257, 0.0097, 0.0581], ["Bi", "4c", 0.3765, 0.5207, 1.0155], ["Nb", "2b", 0.5, 0, 0.0751], ["Nb", "4c", 0.1093, 0.0004, 0.5808], ["O", "2a", 0, 0, 0.6177], ["O", "4c", 0.0885, 0.2447, 0.8528], ["O", "4c", 0.0904, 0.7288, 0.3682], ["O", "4c", 0.1919, 0.0082, 0.5864], ["O", "4c", 0.3063, 0.7495, 0.3251], ["O", "4c", 0.3084, 0.2444, 0.3134], ["O", "4c", 0.4117, 0.5922, 0.6356], ["O", "4c", 0.4804, 0.2459, 0.3635]], "relaxed_in": "r²SCAN+rVV10", "starting_structure": "a calculated one from the Alexandria database"}, "values": {"electron_mass_mₑ": 0.88, "electron_masses_by_direction_mₑ": {"along c": 0.58, "along b": 0.59, "along a": "over 50"}, "electron_mass_within_layers_mₑ": 0.58, "electron_density_of_states_mass_mₑ": 1.6, "effective_density_of_conduction_states_at_300_K_per_cm3": 4.9e+19, "conduction_bottom_at": "Γ", "distance_to_the_next_conduction_band_eV": 0.0, "hole_mass_mₑ": 6.8, "hole_masses_by_direction_mₑ": {"along b": 4.1, "along c": 5.2, "along a": "over 50"}, "hole_mass_within_layers_mₑ": 4.6, "hole_density_of_states_mass_mₑ": 6.2, "effective_density_of_valence_states_at_300_K_per_cm3": 3.9e+20, "valence_top_at": "Γ", "distance_to_the_next_valence_band_eV": 0.0}, "ground_state": {"method": "r²SCAN+rVV10", "program": "dft", "energy_above_hull_meV_per_atom": 14, "magnetic_order": "none"}, "notes_on_the_results": {"notes": ["Electrons, whose edge lies at Γ: 0.58 mₑ along c, 0.59 along b and over 20000 along a, with a harmonic mean of 0.88. Within the layers the mass runs from 0.58 mₑ along c to 0.59 along b, with a harmonic mean of 0.58. Their density-of-states mass, with all bands and valleys, is 1.57 mₑ. At the edge's own wavevector, the next band lies 0.01 eV higher. Among the states within 0.1 eV of the edge, that vertical distance falls to zero.", "Holes, whose edge lies at Γ: 4.11 mₑ along b, 5.18 along c and 160 along a, with a harmonic mean of 6.78. Within the layers the mass runs from 4.11 mₑ along b to 5.18 along c, with a harmonic mean of 4.58. Their density-of-states mass, with all bands and valleys, is 6.22 mₑ. At the edge's own wavevector, the next band lies 0.04 eV lower. Among the states within 0.1 eV of the edge, that vertical distance falls to zero."]}, "run_times": {"this_property": ["r²SCAN+rVV10 single point with band energies, 6 runs (46 atoms, 16 k-points): from 12 s (bands at 2 k-points) to 5.1 min (bands at 320 k-points) on 16 vCPUs (AMD EPYC), summing to 15 min.", "BoltzTraP2, band interpolation and Boltzmann transport (46 atoms, 8 bands, 404 irreducible k-points): 3 s on 4 vCPUs (Intel Xeon).", "Together these used 3.9 vCPU-hours."]}}